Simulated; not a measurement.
{"formula": "Ba2ZnF7", "space_group": "C2/c", "property": "plasma frequency and Fermi velocity", "method": {"name": "r²SCAN", "program": "The DFT code and BoltzTraP2 26.3.1", "known_error": "In our tests on 28 metals, its plasma frequencies missed the measured ones by 13% in the median and were mostly too high, most of all in the magnets Fe and FeSn, at 1.7 and 2.6 times the measured."}, "notes": ["BoltzTraP2 interpolated the bands from 511 irreducible k-points. The sums over the Fermi surface are at 300 K, without spin–orbit coupling. The plasma frequency is Drude's, unscreened. All electrons are taken to have one mean free path λ, which isn't calculated. Correlations that make electrons heavier are left out.", "These are the figures of the magnetic order that is given, and can change much with that order.", "The remaining notes are on the crystal's structure and ground state.", "Without a U, r²SCAN can turn an insulating oxide or halide with moments into a metal.", "r²SCAN can give a metal moments that are too large, or that the real one lacks, and can choose the wrong order."], "values": {"plasma_frequency_eV": 0.56, "rms_fermi_velocity_1e5_m_per_s": 0.52, "resistivity_times_mean_free_path_1e-16_ohm_m2": 86.7, "lowest_plasma_frequency_eV": 0.38, "highest_plasma_frequency_eV": 0.74, "resistivity_times_mean_free_path_along_best_axis_1e-16_ohm_m2": 54.8, "resistivity_times_mean_free_path_along_worst_axis_1e-16_ohm_m2": 174, "spin_polarisation_of_current_percent": -100}, "structure": {"cell": {"a": 11.606, "b": 9.198, "c": 7.232, "beta": 125.48}, "sites": [["Ba", "8f", 0.1625, 0.1434, 0.1848], ["Zn", "4e", 0, 0.5105, 0.25], ["F", "4e", 0, 0.9696, 0.25], ["F", "8f", 0.0516, 0.3704, 0.4742], ["F", "8f", 0.146, 0.356, 0.9212], ["F", "8f", 0.2357, 0.1092, 0.6057]], "relaxed_in": "r²SCAN", "starting_structure": "a calculated one from the Alexandria database"}, "ground_state": {"method": "r²SCAN", "program": "dft", "energy_above_hull_meV_per_atom": 86, "magnetic_order": "ferromagnetic"}, "notes_on_the_results": {"notes": ["The plasma frequency is 0.74 eV at 14° from the normal to the bc plane, 0.52 along b and 0.38 at 14° from c, with a root mean square of 0.56.", "The resistivity times λ is 54.8 × 10⁻¹⁶ Ω m² at 15° from the normal to the bc plane, 94.4 along b and 174 at 15° from c, with a harmonic mean of 86.7.", "The mean plasma frequency is 0.00 eV for the majority spin and 0.56 eV for the minority spin, which add in squares. In these sums the two spins have 0.00 and 0.70 states per eV and atom. With one relaxation time, the current's spin polarisation is 100%, in favour of the minority spin."]}, "run_times": {"this_property": ["r²SCAN single point with band energies, 6 runs (20 atoms, 320 k-points, spin-polarised): from 52 s (bands at 76 k-points) to 95 s (bands at 320 k-points) on 16 vCPUs (AMD EPYC), summing to 6.5 min.", "BoltzTraP2, band interpolation and Boltzmann transport, 3 runs (20 atoms, 18 bands): from 4 s (76 irreducible k-points) to 8 s (511 irreducible k-points) on 4 vCPUs (AMD EPYC), summing to 17 s.", "Together these used 1.8 vCPU-hours."]}}